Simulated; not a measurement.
{"series": "The Σ35 (513)[11-2] symmetric tilt boundary in bcc crystals", "what_changes": "the crystal", "about": "These values are gathered from the members' own records, and the series may have further members that aren't given here. A pair of members is compared in the methods that have both. The methods disagree on it if two put it in opposite orders, each by more than any stated margin, and it's otherwise too close to tell if one is within that margin. Signs are counted likewise. A percentage is null where the mean size is within the margin. Agreement between methods doesn't show that they're right.", "quantities": [{"quantity": "the boundary's energy, in J/m²", "methods_and_checks": ["DFT at 0 K in the DFT code, on the lowest form that a search with potentials found, but for any that was set aside. r²SCAN relaxed it, and PBEsol and RPBE are single points, scaled to their own bulk volumes. The parted faces keep the boundary's repeat, with no larger reconstruction, and may keep part of the boundary. This sort missed its lab check, of clean boundaries in metals. The median of three of our higher-energy boundaries stood for a polycrystal. The energies were measured hot, and ours are at 0 K. Works of separation are unchecked."], "members": [{"member": "Mo", "r²SCAN": 2.251, "PBEsol": 2.215, "RPBE": 2.019}, {"member": "Ta", "note": "The grains are distorted even in their middles (an atom's neighbours lie up to 0.19 Å from their places), so the two boundaries interact. ", "r²SCAN": 1.548, "PBEsol": 1.589, "RPBE": 1.427}, {"member": "W", "r²SCAN": 2.92, "PBEsol": 2.81, "RPBE": 2.608}], "agreement": {"margin": 0.02, "all methods": {"on_each_member's_sign": {"agree": 3, "disagree": 0}, "on_each_pair's_order": {"agree": 3, "disagree": 0}}, "PBEsol against r²SCAN": {"on_each_member's_sign": {"agree": 3, "disagree": 0}, "on_each_pair's_order": {"agree": 3, "disagree": 0}, "mean_difference": -0.035, "mean_absolute_difference_as_percent_of_the_mean_size": 2.8, "mean_absolute_difference_in_changes_between_members_as_percent_of_their_mean_size": 11.0}, "RPBE against r²SCAN": {"on_each_member's_sign": {"agree": 3, "disagree": 0}, "on_each_pair's_order": {"agree": 3, "disagree": 0}, "mean_difference": -0.222, "mean_absolute_difference_as_percent_of_the_mean_size": 9.9, "mean_absolute_difference_in_changes_between_members_as_percent_of_their_mean_size": 13.9}}}, {"quantity": "the work of separation, in J/m²", "methods_and_checks": ["DFT at 0 K in the DFT code, on the lowest form that a search with potentials found, but for any that was set aside. r²SCAN relaxed it, and PBEsol and RPBE are single points, scaled to their own bulk volumes. The parted faces keep the boundary's repeat, with no larger reconstruction, and may keep part of the boundary. This sort missed its lab check, of clean boundaries in metals. The median of three of our higher-energy boundaries stood for a polycrystal. The energies were measured hot, and ours are at 0 K. Works of separation are unchecked."], "members": [{"member": "Mo", "r²SCAN": 4.44, "PBEsol": 4.7, "RPBE": 3.81}, {"member": "Ta", "note": "The grains are distorted even in their middles (an atom's neighbours lie up to 0.19 Å from their places), so the two boundaries interact. ", "r²SCAN": 4.07, "PBEsol": 4.16, "RPBE": 3.47}, {"member": "W", "r²SCAN": 4.97, "PBEsol": 5.15, "RPBE": 4.3}], "agreement": {"margin": 0.04, "all methods": {"on_each_member's_sign": {"agree": 3, "disagree": 0}, "on_each_pair's_order": {"agree": 3, "disagree": 0}}, "PBEsol against r²SCAN": {"on_each_member's_sign": {"agree": 3, "disagree": 0}, "on_each_pair's_order": {"agree": 3, "disagree": 0}, "mean_difference": 0.177, "mean_absolute_difference_as_percent_of_the_mean_size": 3.9, "mean_absolute_difference_in_changes_between_members_as_percent_of_their_mean_size": 18.9}, "RPBE against r²SCAN": {"on_each_member's_sign": {"agree": 3, "disagree": 0}, "on_each_pair's_order": {"agree": 3, "disagree": 0}, "mean_difference": -0.633, "mean_absolute_difference_as_percent_of_the_mean_size": 14.1, "mean_absolute_difference_in_changes_between_members_as_percent_of_their_mean_size": 7.8}}}, {"quantity": "the excess volume, in Å³/Å²", "methods_and_checks": ["DFT at 0 K in the DFT code, on the lowest form that a search with potentials found, but for any that was set aside. r²SCAN relaxed it, and PBEsol and RPBE are single points, scaled to their own bulk volumes. The parted faces keep the boundary's repeat, with no larger reconstruction, and may keep part of the boundary. This sort missed its lab check, of clean boundaries in metals. The median of three of our higher-energy boundaries stood for a polycrystal. The energies were measured hot, and ours are at 0 K. Works of separation are unchecked."], "members": [{"member": "Mo", "r²SCAN": 0.3}, {"member": "Ta", "note": "The grains are distorted even in their middles (an atom's neighbours lie up to 0.19 Å from their places), so the two boundaries interact. ", "r²SCAN": 0.24}, {"member": "W", "r²SCAN": 0.36}]}]}